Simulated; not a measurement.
{"formula": "KNaFe2Br8", "space_group": "P-3", "property": "effective masses", "method": {"name": "r²SCAN+U+rVV10 without spin–orbit coupling or phonons, as the bare bands' conductivity masses, averaged over each edge's carriers at 300 K", "program": "The DFT code and BoltzTraP2 26.3.1"}, "notes": ["A carrier's mass is the harmonic mean over directions.", "The distance to the next band is the least at one k-point, among the states within 0.1 eV of the edge.", "The masses are averaged over magnetic domains.", "The moments are held in their order, which a real crystal may have lost at 300 K. Another order, even of nearly the same energy, can halve or double a heavy mass.", "Values are capped at 50 mₑ. A heavier mass is only rough, and the interpolation's noise can make it far too light.", "These masses can depend strongly on the U, and with the same U two codes differed by a quarter in one of our tests. Real carriers in such a crystal may hop as small polarons, which are left out.", "The remaining notes are on the crystal's structure and ground state.", "In our tests on five chlorides and bromides, the gap in r²SCAN with a U was up to 1.5 eV too narrow.", "r²SCAN+U+rVV10 can choose the wrong magnetic order, or give one to a crystal that really has none."], "caution": "Some of these results are doubtful; see the notes after them.", "values": {"electron_mass_mₑ": 31, "electron_masses_by_direction_mₑ": {"in the ab plane": 24, "along c": "over 50"}, "electron_density_of_states_mass_mₑ": 21, "effective_density_of_conduction_states_at_300_K_per_cm3": 2.3e+21, "distance_to_the_next_conduction_band_of_its_spin_eV": 0.0, "hole_mass_mₑ": 6.1, "hole_masses_by_direction_mₑ": {"in the ab plane": 5.2, "along c": 9.6}, "hole_density_of_states_mass_mₑ": 6.8, "effective_density_of_valence_states_at_300_K_per_cm3": 4.5e+20, "distance_to_the_next_valence_band_of_its_spin_eV": 0.0}, "structure": {"cell": {"a": 6.713, "c": 9.742}, "sites": [["K", "1a", 0, 0, 0], ["Na", "1b", 0, 0, 0.5], ["Fe", "2d", "1/3", "2/3", 0.2435], ["Br", "2d", "1/3", "2/3", 0.0027], ["Br", "6g", -0.0051, 0.3349, 0.3145]], "relaxed_in": "r²SCAN+U+rVV10 (U = 2.5 eV on Fe)", "starting_structure": "a calculated one from the Alexandria database"}, "ground_state": {"method": "r²SCAN+U+rVV10", "program": "dft", "energy_above_hull_meV_per_atom": 24, "magnetic_order": "antiferromagnetic"}, "notes_on_the_results": {"notes": ["Electrons: 23.9 mₑ in the ab plane and 81 along c, with a harmonic mean of 31.2. Their density-of-states mass, with all bands and valleys, is 20.6 mₑ. At the edge's own wavevector, the next band of its spin lies 0.02 eV higher. Among the states within 0.1 eV of the edge, that vertical distance falls to zero.", "The magnetic cell is twice as large as the crystal's primitive cell. That folds the bands, so the next band can be the same one, brought from another wavevector.", "The remaining notes are on the crystal's structure and ground state.", "In its magnetic order, a distortion shifts atoms by up to 0.01 Å, which is averaged out in the structure that is given."], "on_the_method": {"known_error": "We have no test on magnets or on bands as narrow as its electrons' and holes', whose masses depend strongly on the functional and the U, and whose real carriers often hop as small polarons."}}, "run_times": {"this_property": ["r²SCAN+U+rVV10 single point with band energies, 5 runs (24 atoms, 72 k-points, spin-polarised): from 80 s (bands at 37 k-points) to 3.0 min (bands at 320 k-points) on 16 vCPUs, summing to 11 min.", "BoltzTraP2, band interpolation and Boltzmann transport (24 atoms, 44 bands, 334 irreducible k-points): 13 s on 4 vCPUs (Intel Xeon).", "Together these used 2.9 vCPU-hours."]}}